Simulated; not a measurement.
{"formula": "RuTe2", "space_group": "Pnnm", "property": "Seebeck coefficient against doping and temperature", "of": {"carriers": "holes"}, "method": {"name": "Boltzmann equation at a constant relaxation time, on HSE06's bands with spin–orbit coupling, as our own script fitted them to its levels and r²SCAN's", "program": "The DFT code and BoltzTraP2 26.3.1", "known_error": "In our tests on 16 doped crystals with gaps under 1 eV in r²SCAN, it missed 66 measured coefficients by 20 μV/K in the median, and nine in ten by under 70."}, "notes": ["BoltzTraP2 interpolated the bands from 424 k-points that symmetry leaves distinct, and misses further points near the edges by about 2 meV.", "Each mass is that of one parabolic band with as many holes and the same conductivity or Seebeck coefficient. Those are of the holes alone, and count the undoped crystal's own among them.", "The values without an axis are for grains of all orientations side by side.", "While one sign of carrier conducts, the coefficient depends on how the relaxation time changes with energy, and not on its length. The second set of values has scattering in proportion to the density of states, which in doped crystals missed measurements by more, nearly always falling short, and sometimes had the wrong sign.", "The highest power factor is sought among the dopings of 10¹⁷ to 10²¹ per cm³ that give the coefficient the carriers' own sign, and leave the Fermi level within 0.5 eV of the gap.", "Doping only moves the Fermi level in the static crystal's bands, which is crude at 10²¹ per cm³. Phonon drag and polarons are left out, and whether the crystal can be so doped or so heated isn't calculated."], "caution": "Some of these results are doubtful; see the notes after them.", "structure": {"cell": {"a": 5.334, "b": 6.441, "c": 4.039}, "sites": [["Ru", "2a", 0, 0, 0], ["Te", "4g", 0.2196, 0.3671, 0]], "relaxed_in": "r²SCAN", "starting_structure": "a measured one from the Crystallography Open Database"}, "values": {"net_doping_per_cm3": [1e+18, 1e+19, 1e+20, 1e+21], "seebeck_coefficient_microvolt_per_K": {"300 K": [419, 227, 78, 26], "600 K": [514, 318, 144, 53], "900 K": [524, 379, 196, 81]}, "seebeck_coefficient_with_scattering_by_density_of_states_microvolt_per_K": {"300 K": [365, 177, 39, -10], "600 K": [452, 257, 84, -13], "900 K": [491, 308, 124, -5]}, "seebeck_coefficient_by_axis_microvolt_per_K": {"a": {"300 K": [417, 226, 77, 24], "600 K": [512, 316, 141, 43], "900 K": [526, 374, 190, 64]}, "b": {"300 K": [423, 231, 84, 33], "600 K": [523, 327, 154, 64], "900 K": [507, 394, 212, 94]}, "c": {"300 K": [419, 227, 77, 23], "600 K": [512, 316, 140, 54], "900 K": [532, 376, 193, 87]}}, "conductivity_over_relaxation_time_1e18_per_ohm_m_s": {"300 K": [0.079, 0.78, 6.7, 36], "600 K": [0.069, 0.68, 6.1, 35], "900 K": [0.065, 0.59, 5.4, 34]}, "conductivity_over_relaxation_time_by_axis_1e18_per_ohm_m_s": {"a": {"300 K": [0.1, 0.98, 8.4, 40], "600 K": [0.086, 0.85, 7.6, 40], "900 K": [0.08, 0.73, 6.6, 37]}, "b": {"300 K": [0.046, 0.46, 4.2, 31], "600 K": [0.042, 0.42, 4.0, 30], "900 K": [0.043, 0.39, 3.7, 28]}, "c": {"300 K": [0.09, 0.89, 7.7, 38], "600 K": [0.078, 0.77, 6.9, 37], "900 K": [0.073, 0.66, 6.0, 36]}}, "undoped_seebeck_coefficient_microvolt_per_K": {"600 K": 302, "900 K": 156}, "undoped_seebeck_coefficient_with_scattering_by_density_of_states_microvolt_per_K": {"600 K": 644, "900 K": 485}, "undoped_seebeck_coefficient_by_axis_microvolt_per_K": {"a": {"600 K": 391, "900 K": 207}, "b": {"600 K": 1, "900 K": -33}, "c": {"600 K": 427, "900 K": 247}}, "undoped_conductivity_over_relaxation_time_1e18_per_ohm_m_s": {"600 K": 0.00047, "900 K": 0.023}, "undoped_conductivity_over_relaxation_time_by_axis_1e18_per_ohm_m_s": {"a": {"600 K": 0.00056, "900 K": 0.027}, "b": {"600 K": 0.00037, "900 K": 0.019}, "c": {"600 K": 0.00049, "900 K": 0.024}}, "undoped_carriers_of_each_sign_per_cm3": {"600 K": 4700000000000000.0, "900 K": 2.6e+17}, "fermi_level_below_the_valence_band_top_eV": {"300 K": [-0.06, 0.01, 0.12, 0.42], "600 K": [-0.18, -0.06, 0.1, 0.41], "900 K": [-0.33, -0.15, 0.06, 0.38]}, "conductivity_mass_in_electron_masses": {"300 K": [0.36, 0.36, 0.42, 0.78], "600 K": [0.41, 0.41, 0.46, 0.8], "900 K": [0.47, 0.48, 0.52, 0.84]}, "seebeck_mass_in_electron_masses": {"300 K": [0.56, 0.56, 0.59, 0.87], "600 K": [0.59, 0.59, 0.62, 0.89], "900 K": [0.63, 0.64, 0.67, 0.94]}, "highest_power_factor_over_relaxation_time_1e10_W_per_m_K2_s": {"300 K": 4.8, "600 K": 13, "900 K": 23}, "doping_at_that_power_factor_per_cm3": {"300 K": 3e+19, "600 K": 1e+20, "900 K": 3e+20}, "seebeck_coefficient_at_that_power_factor_microvolt_per_K": {"300 K": 137, "600 K": 139, "900 K": 135}, "gap_of_these_bands_eV": 0.97}, "ground_state": {"method": "r²SCAN", "program": "dft", "energy_above_hull_meV_per_atom": 0, "magnetic_order": "none"}, "notes_on_the_results": {"notes": ["The bands are r²SCAN's, corrected by a fit to HSE06's own levels at 58 k-points. Near the edges the fit misses a point that is left out of it by about 16 meV, on average.", "The bands have a gap of 0.97 eV, against a gap of 0.46 eV in r²SCAN with spin–orbit coupling. HSE06 was made self-consistent on a thin k-mesh, which can widen a narrow gap by about 0.05 eV.", "Within 0.3 eV of their top, the valence bands have maxima at a point near k = (0.36, 0, 0) (2 valleys). Here k is in the reciprocal axes of the conventional cell. Valleys with a barrier of under 15 meV between them count as one.", "The undoped crystal's own electrons and holes change the coefficient by 10 μV/K or more up to 10¹⁸ per cm³ at 900 K, and the second set's often at heavier doping and lower temperature too. Those values hang on the gap, and on giving electrons and holes the same relaxation time.", "The undoped values hang on the gap, and the coefficient above all on the assumption that electrons and holes have the same relaxation time. At 600 K they hold only for a perfect crystal, since a real one's defects can outnumber so few carriers. At 300 K the gap is too wide for the sums to give them.", "The remaining notes are on the crystal's structure and ground state.", "Without spin–orbit coupling, a narrow gap in r²SCAN of a compound of Sb, Te, Hg or Tl can be too wide as well as too narrow."]}, "run_times": {"this_property": ["r²SCAN+SOC single point with band energies, 7 runs (6 atoms, 144 k-points): from 11 s (bands at 60 k-points) to 22 s (bands at 95 k-points) on 16 vCPUs (AMD EPYC), summing to 1.8 min.", "r²SCAN+SOC single point with band energies (6 atoms, 144 k-points, bands at 12 k-points): 26 s on 4 vCPUs (AMD EPYC).", "Gaussian-process model of a hybrid's correction to the bands, 4 runs: 1 to 2 s each on 4 vCPUs (AMD EPYC), summing to 6 s.", "HSE06+SOC single point with band energies, 3 runs (6 atoms, 36 k-points, light settings): from 54 s (bands at 14 k-points) to 69 s (bands at 18 k-points) on 16 vCPUs (AMD EPYC), summing to 3.1 min.", "BoltzTraP2, band interpolation and Boltzmann transport (6 atoms, 6 bands, 424 irreducible k-points): 6 s on 4 vCPUs (AMD EPYC).", "BoltzTraP2, band interpolation and search for valleys (6 atoms, 6 bands, 424 irreducible k-points): 4 s on 4 vCPUs (AMD EPYC).", "Together these used 81 vCPU-minutes."]}}